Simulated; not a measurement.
{"formula": "Rb5NbS4F2", "space_group": "Amm2", "property": "orbital make-up of the electronic states", "method": {"name": "r²SCAN+rVV10, with Löwdin's projections of the states", "program": "our DFT code", "known_error": "In our tests on 61 crystals, our DFT code and VASP agreed within 0.05 eV on a centre and 1 point on a share nine times in ten, but another choice of orbitals often changes a share by 10 to 60% of itself, and typically moves a centre by 0.1 eV, or by 0.3 for an early metal's d and 0.7 for a metal's p."}, "notes": ["Our DFT code projects the states on free atoms' orbitals, made orthogonal by Löwdin's method, and our own script averages over energy, so counts and shares are approximate.", "A shell's centre is the mean energy of the middle 80% of its filled states, over all its element's atoms, and its marks are the means around their 10% and 90% points. Its count includes its share of the bonds, so a formally empty shell has one too.", "What a shell has below the lowest energy that is counted, as in the 2s bands of N, O and F, is left out, so its count can be short.", "Energies are from the valence-band top, and states are counted down to −12 eV, or −17 for Rb 4p. A shell may have gaps between its marks, so its centre is a mean and needn't be a level. Weight in a distant band can pull a mark far out, and the centre too.", "The shares of the highest filled and the lowest empty state are means over any states that are degenerate with them. Those within 0.3 eV can differ, since a flatter band nearby can outweigh that state.", "The rest of the states lies in shells that aren't named, such as most elements' outer s, or in no orbital, as between the atoms. Most metals' empty p shells aren't projected on, so their neighbours' counts and shares take in part of that weight.", "These states are calculated without spin–orbit coupling, which would split Rb 4p.", "The remaining notes are on the crystal's structure and ground state.", "The gap in r²SCAN+rVV10 is typically 20 to 30% too narrow, by our tests."], "structure": {"cell": {"a": 8.477, "b": 12.15, "c": 7.317}, "sites": [["Rb", "2a", 0, 0, 0], ["Rb", "8f", 0.225, 0.2041, 0.393], ["Nb", "2b", 0.5, 0, 0.883], ["S", "4c", 0.2788, 0, 0.7035], ["S", "4e", 0.5, 0.1482, 0.0732], ["F", "4d", 0, 0.2053, 0.1265]], "relaxed_in": "r²SCAN+rVV10", "starting_structure": "a calculated one from the Alexandria database"}, "values": {"filled_shells": {"Rb 4p": {"electrons_per_atom": 6.0, "centre_eV": -9.79, "lower_mark_eV": -10.1, "upper_mark_eV": -9.6}, "Nb 4d": {"electrons_per_atom": 3.8, "centre_eV": -2.11, "lower_mark_eV": -7.4, "upper_mark_eV": -1.8}, "S 3p": {"electrons_per_atom": 4.8, "centre_eV": -1.18, "lower_mark_eV": -2.1, "upper_mark_eV": -0.1}, "F 2p": {"electrons_per_atom": 5.9, "centre_eV": -2.56, "lower_mark_eV": -2.7, "upper_mark_eV": -2.3}}, "shares_within_0.3_eV_of_the_valence_band_top_percent": {"S 3p": 97, "the rest": 3}, "shares_within_0.3_eV_of_the_conduction_band_bottom_percent": {"Nb 4d": 59, "S 3p": 28, "the rest": 13}, "shares_of_the_highest_filled_state_percent": {"S 3p": 98, "the rest": 2}, "shares_of_the_lowest_empty_state_percent": {"Nb 4d": 60, "S 3p": 21, "the rest": 19}}, "ground_state": {"method": "r²SCAN+rVV10", "program": "our DFT code", "energy_above_hull_meV_per_atom": 67, "magnetic_order": "none"}, "notes_on_the_results": {"notes": ["The highest energy at which Rb 4p holds most of the states is −9.44 eV, and the next band begins 6.70 eV above that."]}, "run_times": {"this_property": ["Our DFT code, r²SCAN+rVV10 single point with density of states (12 atoms, 48 k-points, 567-point k-mesh for the density of states): 59 s on 16 vCPUs (Intel Xeon)."]}}